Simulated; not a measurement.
{"formula": "Bi6Cu3S10I", "space_group": "Pnma", "property": "relaxed structure and ground state", "method": {"name": "r²SCAN-L", "program": "VASP 6.6.1", "in_general": "The crystal is relaxed with density functional theory in VASP, a plane-wave PAW code, using r²SCAN-L, a meta-GGA functional that takes the density's Laplacian in place of the orbitals' kinetic energy, with spin. DFT starts from a learned potential's guess (PET-MAD or PET-OMat) where that lies near the starting structure, and from the starting structure too where the guess goes far. A few collinear magnetic orders are tried wherever a moment survives, and the relaxation keeps the starting symmetry unless such an order lowers it. All this is at 0 K, for perfectly ordered crystals, without zero-point energy, spin–orbit coupling, a Hubbard U or long-range dispersion forces. VASP gives the energies, forces and stresses, and our own optimiser moves the atoms and the cell, with the stress corrected for the finite cutoff. With moments it converges badly in VASP at these settings. In our tests on 16 small magnets a tenth of its runs failed, and only four crystals had a result after four or more hours on 16 CPUs. Four elements that it doesn't take here converged in it to energies that seem too low by over 0.1 eV per atom, and a compound could do the same.", "caveats": ["Spin–orbit coupling, which is left out, may narrow or close this gap. In our tests on 266 insulators with bismuth, pooled over methods from PBE and r²SCAN to hybrids and G₀W₀, it took 0.45 eV off the gap in the median, and up to 1.7.", "In our tests this functional took one or more elements, which it isn't run on, to energies that seem too low by over 0.1 eV per atom. A compound could do the same."]}, "values": {"volume_Å3_per_atom": 24.33, "density_g_per_cm3": 6.46, "formation_energy_eV_per_atom": -0.401, "band_gap_eV": 0.7, "least_direct_gap_eV": 0.7, "magnetic_order": "none"}, "structure": {"cell": {"a": 17.632, "b": 4.009, "c": 27.535}, "sites": [["Bi", "4c", 0.0127, 0.25, 0.1479], ["Bi", "4c", 0.1348, 0.25, 0.7412], ["Bi", "4c", 0.2433, 0.25, 0.3443], ["Bi", "4c", 0.339, 0.25, 0.0744], ["Bi", "4c", 0.401, 0.25, 0.5068], ["Bi", "4c", 0.4548, 0.25, 0.9372], ["Cu", "4c", 0.0541, 0.25, 0.311], ["Cu", "4c", 0.317, 0.25, 0.6141], ["Cu", "4c", 0.3431, 0.25, 0.7512], ["S", "4c", 0.031, 0.25, 0.9474], ["S", "4c", 0.0818, 0.25, 0.5123], ["S", "4c", 0.1335, 0.25, 0.0783], ["S", "4c", 0.1466, 0.25, 0.8365], ["S", "4c", 0.1947, 0.25, 0.6345], ["S", "4c", 0.2398, 0.25, 0.2493], ["S", "4c", 0.3785, 0.25, 0.8311], ["S", "4c", 0.4001, 0.25, 0.6787], ["S", "4c", 0.4711, 0.25, 0.252], ["S", "4c", 0.4775, 0.25, 0.1155], ["I", "4c", 0.251, 0.25, 0.9548]], "relaxed_in": "r²SCAN-L", "starting_structure": "a measured one from the Crystallography Open Database", "before_relaxation": {"space_group": "Pnma", "cell": {"a": 17.476, "b": 4.008, "c": 27.391}, "sites": [["Bi", "4c", 0.0088, 0.25, 0.1457], ["Bi", "4c", 0.136, 0.25, 0.7421], ["Bi", "4c", 0.2433, 0.25, 0.345], ["Bi", "4c", 0.336, 0.25, 0.0738], ["Bi", "4c", 0.3998, 0.25, 0.5067], ["Bi", "4c", 0.4566, 0.25, 0.9375], ["Cu", "4c", 0.0509, 0.25, 0.3115], ["Cu", "4c", 0.3174, 0.25, 0.6191], ["Cu", "4c", 0.3503, 0.25, 0.7523], ["S", "4c", 0.0297, 0.25, 0.9464], ["S", "4c", 0.0836, 0.25, 0.5116], ["S", "4c", 0.1372, 0.25, 0.0764], ["S", "4c", 0.1425, 0.25, 0.8371], ["S", "4c", 0.1929, 0.25, 0.635], ["S", "4c", 0.24, 0.25, 0.2498], ["S", "4c", 0.3757, 0.25, 0.834], ["S", "4c", 0.4068, 0.25, 0.679], ["S", "4c", 0.4705, 0.25, 0.2522], ["S", "4c", 0.4746, 0.25, 0.1147], ["I", "4c", 0.2506, 0.25, 0.9546]]}}, "measured": ["Measured at an unlisted temperature: a = 17.476 Å, b = 4.008 Å and c = 27.391 Å (Liang et al., Journal of Solid State Chemistry, 2015; COD 1561613). The relaxed volume is 1.4% larger. In the measured cell, the relaxed fractional coordinates put every atom within 0.14 Å of its measured place."], "notes_on_the_results": {"notes": ["Relaxed Bi₆Cu₃S₁₀I: space group Pnma, 80 atoms in the primitive cell, 24.33 Å³ per atom, 6.46 g/cm³", "Neighbours: Bi1 has 8 S (4 at 2.66 to 2.87 and 4 at 3.39 to 3.48 Å). Bi2 has 6 S at 2.63 to 3.12 Å [BiS₆ octahedron, uneven bonds, angles 80 to 109°]. Bi3 has 5 S (1 at 2.62, 2 at 2.80 and 2 at 2.96 Å), 3 Cu (1 at 3.46 and 2 at 3.59 Å) and 2 I at 3.64 Å. Bi4 has 5 S (2 at 2.67, 1 at 2.69 and 2 at 2.98 Å), 2 Cu at 3.58 Å and 1 I at 3.64 Å [1 more S at 3.63 Å]. Bi5 has 5 S (1 at 2.62, 2 at 2.85 and 2 at 2.87 Å), 1 Cu at 3.30 Å and 2 I at 3.64 Å. Bi6 has 6 S at 2.64 to 3.22 Å and 1 I at 3.63 Å. Cu1 and Cu3 have 4 S at 2.24 to 2.48 Å [CuS₄, with angles of 95 to 137°]. Cu2 has 4 S (1 at 2.23, 1 at 2.31 and 2 at 2.40 Å) and 1 Bi at 3.30 Å [CuS₄, with angles of 95, 113, 115 and 117°]. S1 has 5 Bi (1 at 2.62, 2 at 2.85 and 2 at 3.39 Å). S2 has 5 Bi (1 at 2.64, 2 at 2.95 and 2 at 2.98 Å). S3 has 2 Cu at 2.40 Å (113° apart) and 3 Bi at 2.87 Å. S4 has 3 Bi (1 at 2.63 and 2 at 2.80 Å). S5 has 1 Cu at 2.23 Å and 3 Bi (2 at 2.67 and 1 at 3.12 Å). S6 has 2 Cu at 2.48 Å and 3 Bi (1 at 2.62 and 2 at 2.99 Å). S7 has 3 Cu (1 at 2.28 and 2 at 2.39 Å) and 3 Bi (2 at 2.96 and 1 at 3.22 Å). S8 has 2 Cu at 2.24 and 2.31 Å (114° apart) and 2 Bi at 2.66 Å. S9 and S10 have 1 Cu at 2.27 to 2.43 Å and 3 Bi at 2.69 to 2.85 Å. I has 6 Bi (1 at 3.63 and 5 at 3.64 Å). The shortest Cu–Cu distance is 3.16 Å.", "Formation energy: −0.401 eV per atom, from rhombohedral Bi (space group R-3m), fcc Cu (space group Fm-3m), orthorhombic S₈ (space group Fddd) and solid I₂ (space group Cmce).", "Magnetism: no moments survive from a start with parallel spins.", "Band gap (r²SCAN-L): 0.70 eV, direct, at Γ. Spin–orbit coupling, which is left out, may narrow or close this gap. In our tests on 266 insulators with bismuth, pooled over methods from PBE and r²SCAN to hybrids and G₀W₀, it took 0.45 eV off the gap in the median, and up to 1.7."]}, "run_times": {"this_calculation": ["The learned potential PET-MAD, first guess at the structure, which DFT may not use (80 atoms): 14 s on 4 vCPUs (AMD EPYC).", "VASP, r²SCAN-L single point (80 atoms, 5 k-points, spin-polarised, light settings): 79 min on 16 vCPUs (AMD EPYC).", "VASP, r²SCAN-L single point (80 atoms, 32 k-points): 3.3 h on 32 vCPUs (Intel Xeon).", "The learned potential PET-OMat, finite-difference Hessian to precondition DFT's relaxation, 2 runs (80 atoms): 16 to 18 s each on 4 vCPUs (Intel Xeon).", "VASP, r²SCAN-L relaxation, 2 runs (80 atoms): 4.0 h (12 k-points, 3 steps) and 6.1 h (8 k-points, 8 steps) on 32 vCPUs (Intel Xeon).", "VASP, r²SCAN-L single point with band energies (80 atoms, 12 k-points, bands at 40 k-points): 4.0 h on 32 vCPUs (AMD EPYC).", "Together these used 580 vCPU-hours."]}}